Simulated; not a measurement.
{"formula": "Ba4BiI3", "space_group": "P2/c", "property": "Bader charges", "method": {"name": "r²SCAN+rVV10, with Bader's analysis of the density", "program": "our DFT code", "known_error": "In our tests on over 100 crystals, our DFT code's and VASP's mean charges of an element differed by 0.01 e in the median, and by about 0.3 e at most, in perchlorates, where our DFT code's match a calculation with all the electrons."}, "notes": ["A Bader charge is not an oxidation state: in a salt it's usually smaller, and in an alloy it also counts how the atoms share the space.", "Our own script averages the atoms' charges, and gives any maximum of the density on a bond between two like atoms of a non-metal or metalloid to those atoms.", "Electrons between the atoms, as in an electride, count as an atom's unless the density has a maximum there.", "The values leave out spin–orbit coupling."], "values": {"mean_charges_e": {"Ba": 1.23, "Bi": -1.9, "I": -1.01}, "mean_basin_volumes_Å3": {"Ba": 31.7, "Bi": 60.7, "I": 52.6}}, "structure": {"cell": {"a": 8.543, "b": 9.916, "c": 8.65, "beta": 109.52}, "sites": [["Ba", "4g", 0.2372, 0.1181, 0.4995], ["Ba", "4g", 0.2442, 0.3727, 0.9942], ["Bi", "2e", 0, 0.8696, 0.25], ["I", "2e", 0, 0.3742, 0.25], ["I", "2f", 0.5, 0.1278, 0.25], ["I", "2f", 0.5, 0.6259, 0.25]], "relaxed_in": "r²SCAN+rVV10", "starting_structure": "a calculated one from the Alexandria database"}, "ground_state": {"method": "r²SCAN+rVV10", "program": "our DFT code", "energy_above_hull_meV_per_atom": 4, "magnetic_order": "none"}, "run_times": {"this_property": ["Our DFT code, r²SCAN+rVV10 single point with Bader charges (16 atoms, 128 k-points): 80 s on 16 vCPUs (Intel Xeon)."]}}